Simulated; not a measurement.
{"property": "energy of a planar fault", "host": "ZnTe", "host_structure": "zinc-blende", "fault": "intrinsic stacking fault on (1 1 1)", "condition": "10×10²⁰ free holes per cm³", "series": ["The intrinsic stacking fault on (1 1 1) in zinc-blende ZnTe, by free carriers"], "definition": "The energy is the excess over the perfect crystal, for each unit of the fault's area. The carriers have a uniform background of opposite charge in place of dopants, in the neutral crystal's lattice. The smearing weakens their binding, and a deep level can draw only on the carriers of this short cell.", "method": "r²SCAN, with plane waves and PAW, in a periodic cell of 28 atoms with no vacuum, and one fault in its 49 Å. The stacking defines the structure, so none was searched for. The atoms and the cell relaxed along the normal, keeping the threefold symmetry. The plane waves faded out smoothly about a cutoff of 360 eV, with Gaussian smearing of 0.1 eV, and energies are taken to zero width. It was relaxed on 12×12×1 k-points, and its energy is on 23×23×2. The DFT code's search for lower electronic states ran on each final structure, and included magnetic ones. HSE06, PBEsol and LDA repeated it as single points on r²SCAN's structures, at 300, 300 and 300 eV. The structures were scaled by 0.992 for PBEsol and 0.981 for LDA, which brings the pure host to that functional's own volume. HSE06 took the coarser mesh, and its energies add r²SCAN's change from that to the finer one. There is no spin–orbit coupling, and no vibration or temperature. Neighbours are listed out to 3.23 Å, or to 1.22 times the nearest one's distance if that is more.", "known_errors": "Against measured intrinsic, I2 and single Shockley faults in 20 semiconductors, the median error was 10% (6 mJ/m²) in r²SCAN, 11% in HSE06, 18% in PBEsol and 29% in LDA. r²SCAN missed by a factor of 1.7 to 4.6 in ZnO, where it was low, and in GaN, InN, BeO, ZnS and ZnSe, where it was high. Other stackings' energies weren't checked. Cells half as long again moved 14 faults' energies by 1.2 mJ/m² (0.5%) on average, and at most by 9 (2.5%). The effect of strain or of carriers hasn't been checked against measurements.", "fault_energy_mJ_per_m2": {"r2SCAN": 22.8, "HSE06": 17.1, "PBEsol": 22.0, "LDA": 24.6}, "agreement": "The methods agree on the sign. They span 7.5, or 35% of their mean size.", "at_the_fault_r2SCAN": {"energy_for_each_cell_of_the_plane_meV": 23.0, "area_of_that_cell_ang2": 16.19, "on_the_coarser_mesh_mJ_per_m2": 23.9, "expansion_along_the_normal_ang": 0.04, "layers_by_cubic_or_hexagonal_stacking": "cccccchhcccccc", "nearest_inequivalent_atoms": [{"element": "Te", "height_ang": -3.99, "stacking": "cubic", "neighbours_ang": "4 Zn at 2.649", "bader_charge_e": -0.56}, {"element": "Zn", "height_ang": -3.1, "stacking": "hexagonal", "neighbours_ang": "3 Te at 2.650, 1 Te at 2.656", "bader_charge_e": 0.62}, {"element": "Te", "height_ang": -0.45, "stacking": "hexagonal", "neighbours_ang": "4 Zn at 2.653", "bader_charge_e": -0.56}, {"element": "Zn", "height_ang": 0.45, "stacking": "hexagonal", "neighbours_ang": "4 Te at 2.652", "bader_charge_e": 0.62}, {"element": "Te", "height_ang": 3.1, "stacking": "hexagonal", "neighbours_ang": "4 Zn at 2.651", "bader_charge_e": -0.56}, {"element": "Zn", "height_ang": 3.99, "stacking": "cubic", "neighbours_ang": "4 Te at 2.649", "bader_charge_e": 0.62}]}, "perfect_crystal_r2SCAN": {"space_group": "F-43m (216)", "unstrained_cell_to_which_the_indices_refer": {"a_ang": 6.114, "b_ang": 6.114, "c_ang": 6.114, "alpha": 90.0, "beta": 90.0, "gamma": 90.0}, "bulk_modulus_at_fixed_shape_and_sites_GPa": 50, "unstrained_gap_eV": 1.8, "atoms": [{"element": "Te", "neighbours_ang": "4 Zn at 2.648", "bader_charge_e": -0.56}, {"element": "Zn", "neighbours_ang": "4 Te at 2.648", "bader_charge_e": 0.61}]}, "structure_r2SCAN": {"space_group": "P3m1 (156)", "cell_ang": [[4.323, 0.0, 0.0], [2.162, 3.744, 0.0], [0.0, 0.0, 49.461]], "atoms_ang": ["Zn 0.000 0.000 -0.021", "Te 0.000 0.000 2.627", "Zn 4.323 2.496 3.509", "Te 4.323 2.496 6.157", "Zn 2.162 1.248 7.039", "Te 2.162 1.248 9.687", "Zn 0.000 0.000 10.569", "Te 0.000 0.000 13.217", "Zn 4.323 2.496 14.100", "Te 4.323 2.496 16.747", "Zn 2.162 1.248 17.630", "Te 2.162 1.248 20.277", "Zn 0.000 0.000 21.168", "Te 0.000 0.000 23.823", "Zn 2.162 1.248 24.719", "Te 2.162 1.248 27.373", "Zn 0.000 0.000 28.262", "Te 0.000 0.000 30.908", "Zn 4.323 2.496 31.791", "Te 4.323 2.496 34.439", "Zn 2.162 1.248 35.321", "Te 2.162 1.248 37.969", "Zn 0.000 0.000 38.851", "Te 0.000 0.000 41.499", "Zn 4.323 2.496 42.381", "Te 4.323 2.496 45.029", "Zn 2.162 1.248 45.911", "Te 2.162 1.248 48.559"]}, "notes_on_the_results": {"doubts": ["In HSE06 the DFT code warned of excitonic_instability. That is a numerical caution on a cell with little or no gap, and not a finding."]}, "run_times": ["r²SCAN relaxation of the perfect crystal, in the DFT code (2 atoms): 9 s on 8 vCPUs (AMD EPYC).", "r²SCAN relaxation of a fault, with single points of it and of the perfect crystal, in the DFT code (28 atoms): 933 s on 16 vCPUs (AMD EPYC).", "HSE06 single points on r²SCAN's structures, in the DFT code (28 atoms): 1,093 s on 16 vCPUs (AMD EPYC 9755).", "PBEsol search for the perfect crystal's volume, in the DFT code (2 atoms): 5 s on 8 vCPUs (AMD EPYC).", "PBEsol single points on r²SCAN's structures, in the DFT code (28 atoms): 294 s on 16 vCPUs (Intel Xeon 6975P-C).", "LDA search for the perfect crystal's volume, in the DFT code (2 atoms): 3 s on 8 vCPUs (AMD EPYC).", "LDA single points on r²SCAN's structures, in the DFT code (28 atoms): 402 s on 16 vCPUs (Intel Xeon Platinum 8488C)."]}